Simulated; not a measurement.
{"formula": "NbVSi4", "space_group": "P2", "property": "electric field gradients and quadrupole couplings", "method": {"name": "r²SCAN", "program": "dft", "known_error": "In our tests on 74 crystals, 83 quadrupole couplings of various elements lay typically 10% from the measured ones, and within 25% four times in five, though small ones can be far off."}, "notes": ["The gradients are for atoms at rest. Vzz is the tensor's principal value of largest size. A coupling is the size of eQVzz/h, for the isotope's tabulated quadrupole moment Q (Stone, IAEA, INDC(NDS)-0833, 2021). A site's number counts its element's sites in the structure's order."], "caution": "Some of these results are doubtful; see the notes after them.", "values": {"sites": {"Nb1": {"Vzz_1e21_V_per_m2": -2.87, "asymmetry": 0.49, "Vzz_axis": "at 60° to its shortest bond (to Si)", "isotope": "93Nb", "quadrupole_coupling_size_MHz": 22.2, "highest_NQR_line_MHz": 3.63}, "Nb2": {"Vzz_1e21_V_per_m2": -3.48, "asymmetry": 0.23, "Vzz_axis": "at 60° to its shortest bond (to Si)", "isotope": "93Nb", "quadrupole_coupling_size_MHz": 26.9, "highest_NQR_line_MHz": 4.47}, "Nb3": {"Vzz_1e21_V_per_m2": -3.74, "asymmetry": 0.09, "Vzz_axis": "at 59° to its shortest bond (to Si)", "isotope": "93Nb", "quadrupole_coupling_size_MHz": 29.0, "highest_NQR_line_MHz": 4.83}, "V1": {"Vzz_1e21_V_per_m2": 2.43, "asymmetry": 0.47, "isotope": "51V", "quadrupole_coupling_size_MHz": 3.05, "highest_NQR_line_MHz": 0.638}, "V2": {"Vzz_1e21_V_per_m2": -2.23, "asymmetry": 0.85, "isotope": "51V", "quadrupole_coupling_size_MHz": 2.81, "highest_NQR_line_MHz": 0.555}, "V3": {"Vzz_1e21_V_per_m2": 2.35, "asymmetry": 0.53, "isotope": "51V", "quadrupole_coupling_size_MHz": 2.96, "highest_NQR_line_MHz": 0.615}, "Si1": {"Vzz_1e21_V_per_m2": -1.93, "asymmetry": 0.75}, "Si2": {"Vzz_1e21_V_per_m2": -2.8, "asymmetry": 0.21}, "Si3": {"Vzz_1e21_V_per_m2": -2.07, "asymmetry": 0.84}, "Si4": {"Vzz_1e21_V_per_m2": -1.67, "asymmetry": 0.88}, "Si5": {"Vzz_1e21_V_per_m2": -2.96, "asymmetry": 0.22}, "Si6": {"Vzz_1e21_V_per_m2": -2.75, "asymmetry": 0.12}}}, "structure": {"cell": {"a": 4.661, "b": 12.905, "c": 4.68, "beta": 119.6}, "sites": [["Nb", "1a", 0, 0, 0], ["Nb", "1a", 0, 0.4962, 0], ["Nb", "1c", 0.5, 0.6637, 0], ["V", "1b", 0, 0.3295, 0.5], ["V", "1b", 0, 0.8333, 0.5], ["V", "1c", 0.5, 0.164, 0], ["Si", "2e", 0.1773, 0.6678, 0.3437], ["Si", "2e", 0.1807, 0.1675, 0.3475], ["Si", "2e", 0.3356, 0.4928, 0.6552], ["Si", "2e", 0.3371, 0.9993, 0.6619], ["Si", "2e", 0.3435, 0.8326, 0.1853], ["Si", "2e", 0.3451, 0.3266, 0.1777]], "relaxed_in": "r²SCAN", "starting_structure": "a calculated one from the Materials Project"}, "ground_state": {"method": "r²SCAN", "program": "dft", "energy_above_hull_meV_per_atom": 30, "magnetic_order": "none"}, "notes_on_the_results": {"notes": ["By Löwdin's projections, Nb1's d orbitals hold 4.75 electrons, and dxy + dx²−y² − (dxz + dyz)/2 − dz² is −0.10, with z along the axis of Vzz; Nb2's d orbitals hold 4.69 electrons, and dxy + dx²−y² − (dxz + dyz)/2 − dz² is −0.12, with z along the axis of Vzz; Nb3's d orbitals hold 4.71 electrons, and dxy + dx²−y² − (dxz + dyz)/2 − dz² is −0.11, with z along the axis of Vzz. These counts move charge from anions to cations, so they compare only between sites with like neighbours, and to about 0.03 electron. A positive imbalance makes Vzz more positive, but uneven p orbitals, which aren't counted, often outweigh it.", "At V1, V2, V3, Si1, Si2, Si3, Si4, Si5 and Si6, a coarser mesh of k-points may change the gradient by up to a quarter, or by 0.04 × 10²¹ V/m² where it is small.", "Where the asymmetry is near 1, Vzz's sign and axis say little."]}, "run_times": {"this_property": ["r²SCAN single point with electric field gradients, 2 runs (18 atoms): 25 s (384 k-points) and 43 s (768 k-points) on 16 vCPUs (AMD EPYC).", "r²SCAN single point (18 atoms, 384 k-points): 28 s on 16 vCPUs (AMD EPYC).", "Together these used 26 vCPU-minutes."]}}